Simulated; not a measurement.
{"formula": "SrB2O4", "space_group": "Pbcn", "property": "Seebeck coefficient against doping and temperature", "of": {"carriers": "electrons"}, "method": {"name": "Boltzmann equation at a constant relaxation time, on r²SCAN's bands with spin–orbit coupling", "program": "The DFT code and BoltzTraP2 26.3.1", "known_error": "In our only tests with gaps over 1 eV in r²SCAN, on three oxides and TiCoSb, whose gaps reach 2.2 eV, it fell short of all 14 measured coefficients, typically by a third. Our checks add no k-points between the lines that a note describes, so a value can occasionally be off by several times what they show, above all where many bands cross near an edge, as in a supercell."}, "notes": ["Each mass is that of one parabolic band with as many electrons and the same conductivity or Seebeck coefficient.", "The values without an axis are for grains of all orientations side by side.", "While one sign of carrier conducts, the coefficient depends on how the relaxation time changes with energy, and not on its length. The second set of values has scattering in proportion to the density of states, which in doped crystals missed measurements by more, nearly always falling short, and sometimes had the wrong sign.", "The highest power factor is sought among the dopings of 10¹⁷ to 10²¹ per cm³ that give the coefficient the carriers' own sign, and leave the Fermi level within 0.5 eV of the gap.", "Doping only moves the Fermi level in the static crystal's bands, which is crude at 10²¹ per cm³. Phonon drag and polarons are left out, and whether the crystal can be so doped or so heated isn't calculated.", "The remaining notes are on the crystal's structure and ground state.", "A real form can lie above another if it is made at high pressure or temperature. DFT can also misrank two forms, as r²SCAN puts rutile above anatase, and hcp Co above bcc.", "The gap in r²SCAN is typically 20 to 30% too narrow, by our tests."], "caution": "Some of these results are doubtful; see the notes after them.", "values": {"net_doping_per_cm3": [1e+18, 1e+19, 1e+20, 1e+21], "seebeck_coefficient_microvolt_per_K": {"300 K": [-412, -221, -72, null], "600 K": [-503, -307, -132, null], "900 K": [-557, -360, -175, null]}, "seebeck_coefficient_with_scattering_by_density_of_states_microvolt_per_K": {"300 K": [-367, -180, -47, null], "600 K": [-456, -261, -94, null], "900 K": [-507, -311, -131, null]}, "seebeck_coefficient_by_axis_microvolt_per_K": {"a": {"300 K": [-411, -220, -70, null], "600 K": [-502, -307, -131, null], "900 K": [-556, -359, -174, null]}, "b": {"300 K": [-412, -221, -73, null], "600 K": [-502, -307, -131, null], "900 K": [-556, -359, -174, null]}, "c": {"300 K": [-413, -222, -74, null], "600 K": [-504, -308, -132, null], "900 K": [-558, -361, -176, null]}}, "conductivity_over_relaxation_time_1e18_per_ohm_m_s": {"300 K": [0.054, 0.53, 5.2, null], "600 K": [0.052, 0.52, 5.1, null], "900 K": [0.051, 0.51, 5.0, null]}, "conductivity_over_relaxation_time_by_axis_1e18_per_ohm_m_s": {"a": {"300 K": [0.042, 0.42, 4.0, null], "600 K": [0.041, 0.41, 4.0, null], "900 K": [0.04, 0.4, 3.9, null]}, "b": {"300 K": [0.047, 0.47, 4.5, null], "600 K": [0.046, 0.46, 4.4, null], "900 K": [0.045, 0.44, 4.3, null]}, "c": {"300 K": [0.072, 0.71, 7.0, null], "600 K": [0.07, 0.7, 6.9, null], "900 K": [0.069, 0.69, 6.8, null]}}, "fermi_level_above_the_conduction_band_bottom_eV": {"300 K": [-0.06, 0.01, 0.14, null], "600 K": [-0.17, -0.05, 0.12, null], "900 K": [-0.31, -0.12, 0.1, null]}, "conductivity_mass_in_electron_masses": {"300 K": [0.53, 0.53, 0.54, null], "600 K": [0.54, 0.54, 0.55, null], "900 K": [0.55, 0.55, 0.56, null]}, "seebeck_mass_in_electron_masses": {"300 K": [0.53, 0.53, 0.54, null], "600 K": [0.54, 0.54, 0.55, null], "900 K": [0.55, 0.55, 0.55, null]}, "highest_power_factor_over_relaxation_time_1e10_W_per_m_K2_s": {"300 K": 3.1, "600 K": 8.8, "900 K": 16}, "doping_at_that_power_factor_per_cm3": {"300 K": 3e+19, "600 K": 1e+20, "900 K": 2e+20}, "seebeck_coefficient_at_that_power_factor_microvolt_per_K": {"300 K": -134, "600 K": -129, "900 K": -133}, "gap_of_these_bands_eV": 5.64}, "structure": {"cell": {"a": 12.033, "b": 4.343, "c": 6.583}, "sites": [["Sr", "4c", 0, 0.2382, 0.25], ["B", "8d", 0.1943, 0.3305, 0.6262], ["O", "8d", 0.091, 0.2364, 0.5944], ["O", "8d", 0.2112, 0.3503, 0.1471]], "relaxed_in": "r²SCAN", "starting_structure": "a measured one from the Crystallography Open Database"}, "ground_state": {"method": "r²SCAN", "program": "dft", "energy_above_hull_meV_per_atom": 7, "magnetic_order": "none"}, "notes_on_the_results": {"notes": ["The bands have a gap of 5.64 eV, against a gap of 5.64 eV without spin–orbit coupling.", "The sums count the calculated bands' states within 1.2 eV of the band edges, with BoltzTraP2's limit on the Fermi function's argument (fd._FD_XMAX) set to 60. For the second set, our script finds the mean squared velocity at each energy in bins of 0.005 meV, on up to eight randomly shifted k-meshes.", "BoltzTraP2 interpolated the bands from 294 k-points that symmetry leaves distinct, and misses further points near the edges by about 2 meV. The crystal's lattice planes lie up to 12.0 Å apart, so each k-point near a band edge was put on a line of 12 across the zone, at right angles to those planes. As a check, the sums were repeated with lines of half as many, and with a Fourier series that is smoother from one line to the next, each time with other random shifts. That changes the given tables of Seebeck coefficients and conductivities by 3% or less, with a coefficient's size taken as at least 86 μV/K and at most 500.", "A null Seebeck coefficient at one doping is where the Fermi level would lie over 0.5 eV beyond the gap, which wasn't calculated.", "The remaining notes are on the crystal's structure and ground state.", "The crystal lies 7 meV per atom above another structure of this formula, one built by analogy with a form of SrB₂S₄, in space group P2_1/c."]}, "run_times": {"this_property": ["r²SCAN+SOC single point with band energies, 4 runs (28 atoms, 24 k-points): from 23 s (bands at 32 k-points) to 3.8 min (bands at 178 k-points) on 16 vCPUs, summing to 6.0 min.", "BoltzTraP2, band interpolation and Boltzmann transport, 3 runs (28 atoms, 18 bands): from 26 s (204 irreducible k-points) to 29 s (294 irreducible k-points) on 4 vCPUs (AMD EPYC), summing to 82 s.", "Together these used 1.7 vCPU-hours."]}}